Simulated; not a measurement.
{"material": "amorphous La₀.₈Hf₀.₂O₁.₆ on Si", "family": "amorphous insulators on silicon, germanium and other cubic channels", "design": {"channel": "Si", "host": "La", "guest": "Hf", "share": 0.2, "nitrogen": 0}, "what": "one cell of amorphous La₀.₈Hf₀.₂O₁.₆", "formula": "Hf7La28O56", "method": "Quenched from the melt with the learned potential PET-MAD, which also gave the vibrations, and relaxed with its cell in r²SCAN (our DFT code). The gap with vibrations is from one snapshot, so its difference from the gap at rest is noisy. A gap is at Γ. It passes over one filled level for every 20 anions, and up to as many empty ones that are spread over fewer than ten atoms. The optical permittivity is from r²SCAN in VASP.", "check_against_measurements": {"summary": "This method failed its check, against internal photoemission from one group on 12 channels and photoemission from seven groups on silicon. Between channels, a change in the insulator's conduction edge over the channel's valence edge was 0.68 eV off (root mean square), where 0.5 was allowed and predicting no change gives 0.70. A change of insulator was 0.69 eV off for electrons, against 0.64, and 0.87 for holes, against 0.92. Without silica, both were about twice as far off as predicting no change. Against internal photoemission, the conduction edges of insulators other than silica lay 0.5 eV too low on silicon, on average, and 0.5 eV too high on germanium. Barriers for holes were 0.7 eV too high on average, and Al₂O₃'s and HfO₂'s on silicon 0.9 to 2.3 eV too high. Nine of the alloy channels weren't compared, SiGe among them. The channel's gap, which the barrier for electrons subtracts, is unchecked, as are the density, the permittivity and the bonds.", "properties": {}}, "caveats": ["By our own rule, a cell is partly crystallised if its cations' strongest Bragg peak is over half a perfect crystal's. Glassy ones have 0.15 to 0.4 of it, and some lie between.", "The hybrid's gaps of these glasses can miss those of real films by about 2 eV either way. Silica's is 9.9 eV against a measured 8.9 (Afanas'ev and Stesmans, 2000)."], "quench_ps": 14.1, "partly_crystallised": false, "density_g_cm3": 6.618, "optical_permittivity_zz": 4.184, "gap_ev": {"r2scan": 3.982, "hse06": 4.992, "dielectric_dependent_pbe0": 5.632, "dielectric_dependent_pbe0_with_vibrations": 5.31}, "cations": {"Hf": {"anions_around": 5.571, "median_bond_angstrom": 2.073}, "La": {"anions_around": 6.5, "median_bond_angstrom": 2.462}}, "largest_force_left_ev_angstrom": 0.051, "structure_from_learned_potential": {"lattice_angstrom": [[11.446, 0.0, 0.0], [0.0, 11.446, 0.0], [0.0, 0.0, 11.446]], "sites_fractional": [["La", 0.4969, 0.5866, 0.3079], ["O", 0.2411, 0.3886, 0.5414], ["La", 0.1859, 0.9956, 0.2915], ["La", 0.825, 0.3207, 0.8467], ["O", 0.2005, 0.8327, 0.1585], ["Hf", 0.6992, 0.3049, 0.3705], ["La", 0.9292, 0.5116, 0.453], ["La", 0.9377, 0.0076, 0.7801], ["O", 0.9426, 0.2045, 0.7234], ["Hf", 0.6751, 0.5977, 0.892], ["O", 0.8459, 0.6715, 0.9429], ["O", 0.6449, 0.2184, 0.7714], ["La", 0.6139, 0.0816, 0.9431], ["La", 0.6436, 0.5273, 0.5994], ["O", 0.0997, 0.969, 0.9082], ["O", 0.5814, 0.2404, 0.2368], ["O", 0.2557, 0.451, 0.8252], ["La", 0.4182, 0.8619, 0.1126], ["O", 0.5267, 0.5052, 0.8701], ["O", 0.3159, 0.0649, 0.151], ["La", 0.1086, 0.322, 0.6817], ["O", 0.251, 0.3061, 0.022], ["Hf", 0.4237, 0.8123, 0.4793], ["O", 0.0786, 0.0235, 0.5858], ["O", 0.562, 0.6983, 0.4975], ["La", 0.2757, 0.5731, 0.6396], ["La", 0.4744, 0.818, 0.8049], ["O", 0.5188, 0.4662, 0.1369], ["La", 0.9352, 0.6286, 0.7429], ["La", 0.4342, 0.3225, 0.8007], ["O", 0.4529, 0.4496, 0.6392], ["Hf", 0.8973, 0.8273, 0.3073], ["O", 0.7764, 0.0434, 0.609], ["La", 0.2488, 0.0936, 0.9469], ["O", 0.646, 0.701, 0.7472], ["O", 0.6013, 0.9718, 0.7598], ["La", 0.1929, 0.657, 0.272], ["La", 0.9031, 0.5214, 0.1179], ["O", 0.7666, 0.4963, 0.766], ["La", 0.7236, 0.83, 0.5944], ["O", 0.5258, 0.9573, 0.5328], ["O", 0.9204, 0.8311, 0.6773], ["O", 0.7866, 0.3722, 0.5044], ["O", 0.4453, 0.1839, 0.6431], ["O", 0.5905, 0.7268, 0.9883], ["O", 0.8154, 0.6415, 0.5546], ["O", 0.0171, 0.319, 0.4965], ["O", 0.5098, 0.2621, 0.9993], ["O", 0.0497, 0.1522, 0.2917], ["O", 0.1258, 0.7129, 0.769], ["La", 0.3857, 0.554, 0.0044], ["Hf", 0.61, 0.1034, 0.6387], ["O", 0.0103, 0.4375, 0.8235], ["La", 0.9021, 0.1514, 0.1507], ["O", 0.3713, 0.6603, 0.173], ["O", 0.3464, 0.7848, 0.6455], ["O", 0.8091, 0.9918, 0.9368], ["O", 0.0508, 0.7942, 0.3788], ["O", 0.2884, 0.1643, 0.4083], ["O", 0.0441, 0.5042, 0.2827], ["O", 0.0715, 0.5847, 0.5773], ["La", 0.9198, 0.1417, 0.4998], ["O", 0.1326, 0.5656, 0.0431], ["O", 0.2405, 0.187, 0.7673], ["O", 0.9902, 0.3368, 0.0413], ["O", 0.4168, 0.9822, 0.9284], ["O", 0.9156, 0.9396, 0.182], ["O", 0.7509, 0.2225, 0.0244], ["O", 0.3361, 0.7419, 0.9415], ["O", 0.2677, 0.9089, 0.4586], ["O", 0.7399, 0.463, 0.0002], ["La", 0.7653, 0.835, 0.0495], ["La", 0.6136, 0.0176, 0.3302], ["O", 0.6088, 0.1852, 0.4722], ["O", 0.7701, 0.8946, 0.3987], ["O", 0.8379, 0.6952, 0.2174], ["La", 0.1507, 0.3275, 0.3501], ["La", 0.2875, 0.0676, 0.5898], ["La", 0.4231, 0.3199, 0.4799], ["La", 0.3866, 0.26, 0.1722], ["Hf", 0.1278, 0.4161, 0.9583], ["O", 0.4746, 0.8544, 0.3116], ["O", 0.3334, 0.4147, 0.3], ["O", 0.3272, 0.6601, 0.4293], ["O", 0.5799, 0.4351, 0.4113], ["Hf", 0.6441, 0.3483, 0.0978], ["O", 0.7982, 0.1564, 0.3248], ["O", 0.615, 0.9635, 0.1248], ["La", 0.1102, 0.8144, 0.5811], ["La", 0.1405, 0.7733, 0.9577], ["O", 0.7735, 0.3909, 0.2273]]}, "structure_after_r2scan": {"lattice_angstrom": [[11.51, -0.052, -0.161], [-0.052, 11.368, 0.058], [-0.161, 0.058, 11.575]], "sites_fractional": [["La", 0.4817, 0.5806, 0.3148], ["O", 0.2395, 0.3005, 0.541], ["La", 0.2101, 0.9955, 0.2881], ["La", 0.8257, 0.3209, 0.8549], ["O", 0.197, 0.8319, 0.1494], ["Hf", 0.7012, 0.3071, 0.3685], ["La", 0.9314, 0.5088, 0.4509], ["La", 0.9303, 0.01, 0.7834], ["O", 0.9423, 0.2102, 0.7296], ["Hf", 0.6762, 0.6001, 0.8863], ["O", 0.8463, 0.6748, 0.9377], ["O", 0.6491, 0.2183, 0.7744], ["La", 0.6146, 0.0849, 0.9477], ["La", 0.643, 0.5277, 0.5969], ["O", 0.1044, 0.9656, 0.8928], ["O", 0.5808, 0.2382, 0.2388], ["O", 0.2553, 0.4589, 0.8335], ["La", 0.4208, 0.8639, 0.1082], ["O", 0.523, 0.5122, 0.8642], ["O", 0.3238, 0.063, 0.1366], ["La", 0.0981, 0.3326, 0.679], ["O", 0.2443, 0.3054, 0.0299], ["Hf", 0.4198, 0.818, 0.481], ["O", 0.0695, 0.0302, 0.59], ["O", 0.5578, 0.7, 0.4857], ["La", 0.2752, 0.584, 0.6579], ["La", 0.4805, 0.8214, 0.8042], ["O", 0.5115, 0.4618, 0.1414], ["La", 0.9347, 0.6268, 0.7414], ["La", 0.4339, 0.3232, 0.7965], ["O", 0.4418, 0.4503, 0.6316], ["Hf", 0.8969, 0.825, 0.3097], ["O", 0.779, 0.043, 0.6146], ["La", 0.2511, 0.0942, 0.944], ["O", 0.6451, 0.7002, 0.7387], ["O", 0.6129, 0.973, 0.7691], ["La", 0.1899, 0.6572, 0.2638], ["La", 0.9022, 0.5196, 0.1192], ["O", 0.7636, 0.4952, 0.7667], ["La", 0.7245, 0.8291, 0.5894], ["O", 0.5409, 0.9489, 0.5385], ["O", 0.9205, 0.8319, 0.6816], ["O", 0.788, 0.3723, 0.5035], ["O", 0.4505, 0.1769, 0.6464], ["O", 0.5957, 0.7308, 0.9778], ["O", 0.8188, 0.6376, 0.5562], ["O", 0.012, 0.3167, 0.4872], ["O", 0.5088, 0.2648, 0.9971], ["O", 0.062, 0.1415, 0.2833], ["O", 0.131, 0.7121, 0.7571], ["La", 0.3886, 0.5541, 0.0014], ["Hf", 0.6133, 0.1007, 0.6438], ["O", 0.0063, 0.4406, 0.8304], ["La", 0.9012, 0.1438, 0.1488], ["O", 0.3725, 0.6642, 0.1686], ["O", 0.3554, 0.7741, 0.6461], ["O", 0.8204, 0.0072, 0.9529], ["O", 0.0472, 0.7829, 0.3862], ["O", 0.3133, 0.1651, 0.3641], ["O", 0.0428, 0.5021, 0.2827], ["O", 0.0754, 0.5415, 0.5946], ["La", 0.911, 0.1412, 0.5008], ["O", 0.1278, 0.5661, 0.0456], ["O", 0.2443, 0.2004, 0.7736], ["O", 0.9867, 0.3358, 0.0416], ["O", 0.421, 0.9847, 0.9243], ["O", 0.9148, 0.9353, 0.1848], ["O", 0.7477, 0.2271, 0.0331], ["O", 0.3369, 0.7421, 0.9339], ["O", 0.2665, 0.9237, 0.4797], ["O", 0.7323, 0.4668, 0.0017], ["La", 0.7703, 0.8355, 0.0487], ["La", 0.6108, 0.02, 0.3312], ["O", 0.6142, 0.1841, 0.4753], ["O", 0.7741, 0.8964, 0.3981], ["O", 0.8396, 0.6959, 0.2143], ["La", 0.1501, 0.318, 0.3485], ["La", 0.27, 0.0984, 0.5905], ["La", 0.4315, 0.3098, 0.4759], ["La", 0.3845, 0.2609, 0.177], ["Hf", 0.1246, 0.4162, 0.9625], ["O", 0.445, 0.884, 0.3156], ["O", 0.3311, 0.4226, 0.3138], ["O", 0.3174, 0.6726, 0.4248], ["O", 0.5819, 0.4333, 0.4125], ["Hf", 0.6401, 0.351, 0.0995], ["O", 0.7995, 0.1595, 0.3237], ["O", 0.6181, 0.9572, 0.1295], ["La", 0.1076, 0.8287, 0.582], ["La", 0.143, 0.7725, 0.9507], ["O", 0.7688, 0.399, 0.2309]]}, "run_times": ["r²SCAN and HSE06 on the channel's crystal in our DFT code (8 atoms): 26 s on 16 vCPUs (Intel Xeon).", "melt, quench and vibrations of the glass with PET-MAD, 6 runs (91 atoms): 1,328 to 1,493 s each on 4 vCPUs (AMD EPYC).", "r²SCAN relaxation of the glass in our DFT code, 6 runs (91 atoms): 168 to 348 s each on 16 vCPUs (AMD EPYC, Intel Xeon).", "levels of the glass in our DFT code, once with HSE06 and twice with dielectric-dependent PBE0, 6 runs (91 atoms): 283 to 843 s each on 16 vCPUs (AMD EPYC, Intel Xeon).", "melt and quench of the insulator on the channel with PET-MAD, 10 runs (208 atoms): 910 to 2,336 s each on 16 vCPUs (AMD EPYC).", "r²SCAN relaxation of the stack in our DFT code, 10 runs (208 atoms): 133 to 487 s each on 16 vCPUs (AMD EPYC, Intel Xeon)."]}